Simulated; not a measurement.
{"formula": "LaMn2SiC", "space_group": "Cmcm", "property": "magnetic ground state among collinear orders", "method": {"name": "r²SCAN", "program": "dft", "known_error": "On metals of V to Ni other than oxides and halides in our tests, it told rightly whether a magnet has a net moment or is an antiferromagnet in 82 of 96, made strong magnets' net moments 14% too large on average, and gave moments to 13 of 22 that have no magnetic order. Its competing phases and elements may have used any of our builds. Put on one zero, their energies agreed within 0.13 meV per atom in nine of ten, but about one magnetic run in fifty ended in another state."}, "notes": ["The moments are spins alone, and a site's is that within a sphere whose radius is about 0.4 of its atom's shortest bond.", "Plain r²SCAN's moments in the antiferromagnetic metals that we tested were about right where the measured ones are large, but 1 to 2 μB too high where those are about 2 μB or less. Plain r²SCAN also gives moments, small or large, to many metals that have no magnetic order."], "caution": "Some of these results are doubtful; see the notes after them.", "values": {"magnetic_order": "antiferromagnetic", "kind_of_order_is_decided_in_this_method": true, "net_moment_μB_per_formula_unit": 0.0, "site_moments_μB": {"Mn": [2.59, -2.59], "C": [0.31, -0.31]}, "list_of_orders": [{"order": "the ground state's order (spins opposed in none of the Mn–Mn pairs at 2.71 Å, all at 2.84 Å and none at 3.76 Å)", "energy_meV_per_magnetic_atom": -99}, {"order": "spins opposed in none of the Mn–Mn pairs at 2.71 Å, all at 2.84 Å and all at 3.76 Å", "energy_meV_per_magnetic_atom": -61}, {"order": "spins opposed in all of the Mn–Mn pairs at 2.71 Å, all at 2.84 Å and all at 3.76 Å", "energy_meV_per_magnetic_atom": -37}, {"order": "spins opposed in half of the Mn–Mn pairs at 2.71 Å, half at 2.84 Å and half at 3.76 Å", "energy_meV_per_magnetic_atom": -28}, {"order": "parallel spins", "energy_meV_per_magnetic_atom": 0}]}, "structure": {"cell": {"a": 3.978, "b": 11.109, "c": 7.24}, "sites": [["La", "4c", 0, 0.4528, 0.25], ["Mn", "8f", 0, 0.1665, 0.0612], ["Si", "4c", 0, 0.7329, 0.25], ["C", "4a", 0, 0, 0]], "relaxed_in": "r²SCAN", "starting_structure": "a calculated one from the Alexandria database"}, "ground_state": {"method": "r²SCAN", "program": "dft", "energy_above_hull_meV_per_atom": 41}, "notes_on_the_results": {"notes": ["By their coarse meshes of k-points, the list's energies can be several meV off.", "Spins are parallel out to 2.73 Å, and opposed in all of the Mn–Mn pairs at 2.86 Å and in none at 3.80 Å. The spins form alternating (100) layers, 2.0 Å apart.", "This is the lowest state found from 19 collinear starts. The list's distances and energies, per Mn, are from rougher runs with fewer k-points, on the structure relaxed from parallel spins. With the two compared states relaxed and with the full k-points, this state lies 111 meV per Mn below parallel spins. The list leaves out further states, from −25 up."]}}